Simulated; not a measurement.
{"material": "Rh(111) on ZrSiO₄(100) (zircon structure)", "family": "metal films on oxides and halides", "design": {"metal": "Rh(111)", "substrate": "ZrSiO4(100)"}, "interface": "Rh(111) on ZrSiO₄(100) (zircon structure)", "metal_structure": "fcc", "model": "A clean film on a clean face, at 0 K. It is strained to a common cell with at least six of its atoms to a layer, and never to a smaller one or a multiple of that, even where the two lattices match, so it usually meets the face at many different sites. The work of adhesion is the work to part them, or twice the metal's surface energy if that is less. The contact angle follows from it by the Young–Dupré equation.", "method": "r²SCAN+rVV10 with PAW at 450 eV, in the DFT code. The learned potential PET-MAD searched for the face's reconstruction and the film's placing, and DFT relaxed the lowest that it found, with the ceramic's lower half held and the film's outer layers rigid. There is no dipole correction. Each material's crystal and surface energy, and an insulator's band edges, were calculated once beforehand, and aren't among this design's timed runs.", "check_against_measurements": {"summary": "The work of adhesion was compared with published wetting, mostly read at second hand (Harding 1970, Ogino 1973, Li 1992, Gladkikh 2015, and others). Nearly all is of liquid drops, whose works were divided by 0.78, the median ratio of the liquids' measured tensions to the calculated surface energies. On 46 pairs, changes were 0.73 J/m² off, against 0.84 for predicting none, but changes of substrate alone were no better than predicting none, and Fe, Co and Ni on silica came out about 1 J/m² too low. So the least change is supported only for a change of metal. A single contact angle, fitted to all pairs, does better, at 0.60. Pairs that reacted in the laboratory were left out, though some are allowed here, such as Ti on MgO. The angle was not scored, and the height and the barrier are unchecked. Three pairs that were found later, on Y₂O₃ and BaTiO₃, were missed by 0.4 to 0.6 J/m², and leave those figures nearly as they are. Only 16 of the listed crystals were compared, so the rest are unchecked, as are films of Sb, Bi and compounds.", "properties": {"work of adhesion": {"bar": "missed, with an error in a change of 0.73 J/m² where at most 0.45 was allowed, and 73% of signs right where 80% were needed", "least_change_taken_as_resolved": "0.8 J/m²"}}, "failed": {"a work of adhesion's change between two substrates": "an error in a change of 0.68 J/m², against a bar of 0.45 and 0.60 for predicting no change"}}, "known_limit": "The work to part is the strained film's, while the metal's surface energy is the unstrained one. The contact angle, the cap on the work of adhesion and any interface energy therefore mix the two, and may be biased where the strain changes the film's area by over 5%, as it does in this cell. The size of that bias wasn't calculated.", "work_of_adhesion_J_per_m2": 1.08, "work_to_part_J_per_m2": 1.08, "work_to_part_before_sides_relax_J_per_m2": 1.53, "work_to_part_by_PET_MAD_J_per_m2": 0.59, "given_back_as_sides_relax_J_per_m2": {"film": 0.13, "ceramic": 0.31}, "contact_angle_degrees": 127, "metal_surface_energy_J_per_m2": 2.67, "ceramic_surface_energy_mean_of_both_faces_J_per_m2": 1.28, "first_layer_above_highest_ceramic_atom_angstrom": 2.01, "first_layer_to_nearest_ceramic_atom": {"Rh–O": {"least_angstrom": 2.05, "mean_angstrom": 2.76, "film_atoms": 14, "film_atoms_near_the_least": 4, "near_means_within_angstrom": 0.35}, "Rh–Zr": {"least_angstrom": 2.89, "mean_angstrom": 3.64, "film_atoms": 14, "film_atoms_near_the_least": 2, "near_means_within_angstrom": 0.35}, "Rh–Si": {"least_angstrom": 3.21, "mean_angstrom": 3.67, "film_atoms": 14, "film_atoms_near_the_least": 4, "near_means_within_angstrom": 0.35}}, "in_the_top_angstrom_of_a_cell_of_the_bare_face": "2 O", "area_angstrom2": 79.1, "film_principal_strains": [-0.0253, -0.0677], "angle_as_laid_between_film_shortest_in_plane_bond_and_face_shortest_repeat_degrees": 10.4, "k_mesh": [4, 2, 1], "electron_barrier_with_HSE06_edges_eV": 2.72, "ceramic_HSE06_gap_on_its_mesh_eV": 6.51, "barrier_range_over_the_middle_atoms_eV": 0.32, "barrier_definition": "The bulk's HSE06 conduction edge, lined up on the electrostatic potential at the slab's middle atoms, less the slab's r²SCAN+rVV10 Fermi level. The range is the span of those atoms' line-ups. That span is between single sites of a thin, relaxed slab, and isn't the mean's error. In 173 test designs the innermost atoms alone moved the mean by at most about 0.25 eV.", "bulk_HSE06_and_r2SCAN_edges_seconds_on_16_CPUs": 24, "structure_relaxed_by_PET_MAD": {"cell_angstrom": [[0.0, 6.607, 0.0], [-11.965, 0.0, 0.0], [0.0, 0.0, 28.696]], "elements": ["O", "O", "O", "O", "Zr", "Zr", "Si", "Si", "O", "O", "O", "O", "Zr", "Zr", "Si", "Si", "O", "O", "O", "O", "O", "O", "O", "O", "O", "O", "O", "O", "Zr", "Zr", "Si", "Si", "O", "O", "O", "O", "Zr", "Zr", "Si", "Si", "O", "O", "O", "O", "O", "O", "O", "O", "O", "O", "O", "O", "Zr", "Zr", "Si", "Si", "O", "O", "O", "O", "Zr", "Zr", "Si", "Si", "O", "O", "O", "O", "O", "O", "O", "O", "Rh", "Rh", "Rh", "Rh", "Rh", "Rh", "Rh", "Rh", "Rh", "Rh", "Rh", "Rh", "Rh", "Rh", "Rh", "Rh", "Rh", "Rh", "Rh", "Rh", "Rh", "Rh", "Rh", "Rh", "Rh", "Rh", "Rh", "Rh", "Rh", "Rh", "Rh", "Rh", "Rh", "Rh", "Rh", "Rh", "Rh", "Rh", "Rh", "Rh", "Rh", "Rh", "Rh", "Rh", "Rh", "Rh", "Rh", "Rh", "Rh", "Rh", "Rh", "Rh", "Rh", "Rh", "Rh", "Rh"], "positions_angstrom": [[-3.484, 1.65, 5.501], [-9.466, 1.65, 5.501], [-2.5, 4.954, 5.5], [-8.482, 4.954, 5.5], [-0.82, 4.954, 6.722], [-6.802, 4.954, 6.722], [-2.278, 1.65, 6.563], [-8.261, 1.65, 6.563], [-1.14, 2.841, 6.546], [-7.123, 2.841, 6.546], [-1.139, 0.46, 6.547], [-7.122, 0.46, 6.547], [-5.164, 1.65, 6.723], [-11.146, 1.65, 6.723], [-3.704, 4.953, 6.563], [-9.686, 4.953, 6.563], [-4.842, 6.144, 6.547], [-10.824, 6.144, 6.547], [-4.843, 3.763, 6.546], [-10.825, 3.763, 6.546], [-3.259, 1.651, 7.91], [-9.242, 1.651, 7.91], [-2.722, 4.954, 7.909], [-8.704, 4.954, 7.909], [-0.337, 4.955, 8.768], [-6.319, 4.955, 8.768], [-5.646, 1.653, 8.768], [-11.629, 1.653, 8.768], [-3.739, 1.652, 9.986], [-9.722, 1.652, 9.986], [-5.235, 4.956, 9.986], [-11.217, 4.956, 9.986], [-4.164, 6.174, 9.986], [-10.146, 6.174, 9.986], [-4.164, 3.737, 9.986], [-10.146, 3.737, 9.986], [-2.244, 4.956, 9.986], [-8.226, 4.956, 9.986], [-0.748, 1.652, 9.986], [-6.73, 1.652, 9.986], [-1.819, 2.87, 9.986], [-7.801, 2.87, 9.986], [-1.819, 0.434, 9.986], [-7.801, 0.434, 9.986], [-0.317, 4.952, 11.227], [-6.3, 4.964, 11.221], [-5.666, 1.659, 11.229], [-11.646, 1.645, 11.22], [-3.317, 1.642, 12.078], [-9.272, 1.656, 12.081], [-2.665, 4.97, 12.081], [-8.673, 4.955, 12.088], [-0.757, 4.952, 13.282], [-6.731, 4.96, 13.318], [-2.24, 1.664, 13.299], [-8.218, 1.639, 13.316], [-1.154, 2.869, 13.256], [-7.144, 2.861, 13.361], [-1.185, 0.43, 13.31], [-7.102, 0.457, 13.333], [-5.218, 1.66, 13.285], [-11.215, 1.649, 13.312], [-3.736, 4.95, 13.308], [-9.725, 4.967, 13.326], [-4.791, 6.184, 13.32], [-10.843, 6.15, 13.336], [-4.824, 3.746, 13.261], [-10.802, 3.748, 13.36], [-3.34, 1.731, 14.481], [-9.361, 1.57, 14.458], [-2.626, 4.893, 14.487], [-8.588, 5.032, 14.474], [-11.144, 5.927, 16.535], [-10.322, 10.143, 16.624], [-9.409, 7.823, 16.484], [-13.636, 6.384, 16.593], [-12.817, 3.971, 16.612], [-11.974, 8.27, 16.051], [-16.306, 6.835, 16.629], [-15.384, 4.514, 16.465], [-14.568, 8.712, 16.464], [-18.794, 7.297, 16.539], [-17.962, 4.961, 16.049], [-17.125, 9.235, 16.579], [-20.524, 5.419, 16.505], [-19.612, 9.69, 16.612], [-10.828, 7.377, 18.72], [-9.968, 5.011, 18.792], [-9.116, 9.252, 18.81], [-13.383, 7.844, 18.697], [-12.531, 5.483, 18.807], [-11.683, 9.716, 18.801], [-15.957, 8.313, 18.813], [-15.095, 5.95, 18.813], [-14.253, 10.185, 18.774], [-18.514, 8.785, 18.804], [-17.667, 6.413, 18.781], [-16.793, 4.082, 18.698], [-20.239, 6.886, 18.726], [-19.356, 4.542, 18.762], [-10.532, 8.805, 21.009], [-9.678, 6.445, 21.009], [-8.823, 4.085, 21.009], [-13.096, 9.277, 21.009], [-12.241, 6.917, 21.009], [-11.387, 4.557, 21.009], [-15.66, 9.749, 21.009], [-14.805, 7.389, 21.009], [-13.951, 5.029, 21.009], [-18.224, 10.221, 21.009], [-17.369, 7.861, 21.009], [-16.515, 5.501, 21.009], [-19.933, 8.333, 21.009], [-19.078, 5.973, 21.009], [-11.102, 5.973, 23.196], [-10.247, 10.221, 23.196], [-9.393, 7.861, 23.196], [-13.666, 6.445, 23.196], [-12.811, 4.085, 23.196], [-11.957, 8.333, 23.196], [-16.23, 6.917, 23.196], [-15.375, 4.557, 23.196], [-14.52, 8.805, 23.196], [-18.794, 7.389, 23.196], [-17.939, 5.029, 23.196], [-17.084, 9.277, 23.196], [-20.503, 5.501, 23.196], [-19.648, 9.749, 23.196]]}, "structure_relaxed_by_DFT": {"cell_angstrom": [[0.0, 6.607, 0.0], [-11.965, 0.0, 0.0], [0.0, 0.0, 28.696]], "elements": ["O", "O", "O", "O", "Zr", "Zr", "Si", "Si", "O", "O", "O", "O", "Zr", "Zr", "Si", "Si", "O", "O", "O", "O", "O", "O", "O", "O", "O", "O", "O", "O", "Zr", "Zr", "Si", "Si", "O", "O", "O", "O", "Zr", "Zr", "Si", "Si", "O", "O", "O", "O", "O", "O", "O", "O", "O", "O", "O", "O", "Zr", "Zr", "Si", "Si", "O", "O", "O", "O", "Zr", "Zr", "Si", "Si", "O", "O", "O", "O", "O", "O", "O", "O", "Rh", "Rh", "Rh", "Rh", "Rh", "Rh", "Rh", "Rh", "Rh", "Rh", "Rh", "Rh", "Rh", "Rh", "Rh", "Rh", "Rh", "Rh", "Rh", "Rh", "Rh", "Rh", "Rh", "Rh", "Rh", "Rh", "Rh", "Rh", "Rh", "Rh", "Rh", "Rh", "Rh", "Rh", "Rh", "Rh", "Rh", "Rh", "Rh", "Rh", "Rh", "Rh", "Rh", "Rh", "Rh", "Rh", "Rh", "Rh", "Rh", "Rh", "Rh", "Rh", "Rh", "Rh", "Rh", "Rh"], "positions_angstrom": [[-3.484, 1.65, 5.501], [-9.466, 1.65, 5.501], [-2.5, 4.954, 5.5], [-8.482, 4.954, 5.5], [-0.82, 4.954, 6.722], [-6.802, 4.954, 6.722], [-2.278, 1.65, 6.563], [-8.261, 1.65, 6.563], [-1.14, 2.841, 6.546], [-7.123, 2.841, 6.546], [-1.139, 0.46, 6.547], [-7.122, 0.46, 6.547], [-5.164, 1.65, 6.723], [-11.146, 1.65, 6.723], [-3.704, 4.953, 6.563], [-9.686, 4.953, 6.563], [-4.842, 6.144, 6.547], [-10.824, 6.144, 6.547], [-4.843, 3.763, 6.546], [-10.825, 3.763, 6.546], [-3.259, 1.651, 7.91], [-9.242, 1.651, 7.91], [-2.722, 4.954, 7.909], [-8.704, 4.954, 7.909], [-0.337, 4.955, 8.768], [-6.319, 4.955, 8.768], [-5.646, 1.653, 8.768], [-11.629, 1.653, 8.768], [-3.739, 1.652, 9.986], [-9.722, 1.652, 9.986], [-5.235, 4.956, 9.986], [-11.217, 4.956, 9.986], [-4.164, 6.174, 9.986], [-10.146, 6.174, 9.986], [-4.164, 3.737, 9.986], [-10.146, 3.737, 9.986], [-2.244, 4.956, 9.986], [-8.226, 4.956, 9.986], [-0.748, 1.652, 9.986], [-6.73, 1.652, 9.986], [-1.819, 2.87, 9.986], [-7.801, 2.87, 9.986], [-1.819, 0.434, 9.986], [-7.801, 0.434, 9.986], [-0.324, 4.946, 11.21], [-6.31, 4.966, 11.204], [-5.658, 1.663, 11.21], [-11.639, 1.643, 11.205], [-3.318, 1.642, 12.055], [-9.274, 1.666, 12.055], [-2.665, 4.968, 12.054], [-8.676, 4.948, 12.057], [-0.771, 4.942, 13.275], [-6.734, 4.971, 13.319], [-2.237, 1.66, 13.27], [-8.219, 1.644, 13.288], [-1.153, 2.866, 13.221], [-7.153, 2.871, 13.355], [-1.193, 0.419, 13.293], [-7.1, 0.465, 13.285], [-5.216, 1.672, 13.276], [-11.216, 1.643, 13.317], [-3.748, 4.955, 13.269], [-9.732, 4.97, 13.288], [-4.792, 6.196, 13.29], [-10.851, 6.149, 13.289], [-4.831, 3.748, 13.218], [-10.797, 3.743, 13.351], [-3.333, 1.736, 14.46], [-9.361, 1.552, 14.433], [-2.652, 4.888, 14.46], [-8.593, 5.06, 14.436], [-11.142, 5.923, 16.536], [-10.294, 10.147, 16.605], [-9.403, 7.822, 16.455], [-13.646, 6.393, 16.579], [-12.815, 3.988, 16.554], [-11.963, 8.273, 16.117], [-16.278, 6.837, 16.59], [-15.374, 4.514, 16.44], [-14.56, 8.726, 16.427], [-18.8, 7.297, 16.545], [-17.956, 4.962, 16.112], [-17.128, 9.229, 16.55], [-20.525, 5.421, 16.454], [-19.625, 9.69, 16.596], [-10.827, 7.36, 18.722], [-9.968, 4.998, 18.743], [-9.111, 9.243, 18.771], [-13.379, 7.833, 18.711], [-12.53, 5.463, 18.77], [-11.678, 9.701, 18.79], [-15.952, 8.301, 18.762], [-15.094, 5.941, 18.775], [-14.239, 10.177, 18.732], [-18.507, 8.766, 18.771], [-17.655, 6.397, 18.776], [-16.792, 4.06, 18.704], [-20.225, 6.876, 18.708], [-19.351, 4.528, 18.748], [-10.524, 8.795, 20.987], [-9.669, 6.436, 20.987], [-8.814, 4.076, 20.987], [-13.088, 9.267, 20.987], [-12.233, 6.908, 20.987], [-11.378, 4.548, 20.987], [-15.651, 9.739, 20.987], [-14.797, 7.379, 20.987], [-13.942, 5.02, 20.987], [-18.215, 10.211, 20.987], [-17.361, 7.851, 20.987], [-16.506, 5.492, 20.987], [-19.925, 8.323, 20.987], [-19.07, 5.964, 20.987], [-11.093, 5.964, 23.174], [-10.239, 10.211, 23.174], [-9.384, 7.851, 23.174], [-13.657, 6.436, 23.174], [-12.803, 4.076, 23.174], [-11.948, 8.323, 23.174], [-16.221, 6.908, 23.174], [-15.367, 4.548, 23.174], [-14.512, 8.795, 23.174], [-18.785, 7.379, 23.174], [-17.93, 5.02, 23.174], [-17.076, 9.267, 23.174], [-20.494, 5.492, 23.174], [-19.64, 9.739, 23.174]]}, "run_times": ["search of a film's placings with PET-MAD (128 atoms): 162 s on 16 vCPUs (AMD EPYC).", "r²SCAN+rVV10 relaxation of a slab, 5 runs (56 to 128 atoms): 36 to 436 s each on 16 vCPUs (AMD EPYC, Intel Xeon).", "r²SCAN+rVV10 levels of a slab (128 atoms): 109 s on 16 vCPUs (AMD EPYC)."]}